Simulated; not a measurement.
{"formula": "AgGaCr4S8", "space_group": "F-43m", "property": "surface energy and band edges", "of": {"face": "(2 1 0)", "terminations": ["CrS (out of Cr2S3), with S at 0.22 Å, Ag at 0.60 Å, CrS2 (out of Cr2S3) at 1.18 Å and Ga at 1.73 Å beneath it as cut", "CrS (out of Cr2S3), with S at 0.22 Å, CrS2 (out of Cr2S3) at 1.18 Å and Ga at 1.73 Å beneath it as cut"]}, "method": {"name": "r²SCAN on a slab", "program": "dft"}, "notes": ["The cut isn't flat, but goes round some atoms.", "The cut breaks 10.5 Cr–S (2.48 Å) and 3.5 Ag–S (2.43 Å) bonds per nm², for the two new faces together.", "The slab's two sides differ, so its energy and stress are their means, and any pair of numbers is in the order of the terminations.", "The slab is bare and stoichiometric. A learned potential (PET-OMat) chose its cut.", "The remaining notes are on the crystal's structure and ground state.", "r²SCAN can choose the wrong magnetic order, or give one to a crystal that really has none."], "caution": "Some of these results are doubtful; see the notes after them.", "values": {"mean_surface_energy_J_per_m2": null, "ionisation_energy_eV": null, "electron_affinity_eV": null}, "structure": {"cell": {"a": 10.099}, "sites": [["Ag", "4a", 0, 0, 0], ["Ga", "4c", 0.25, 0.25, 0.25], ["Cr", "16e", 0.6283, 0.6283, 0.6283], ["S", "16e", 0.3829, 0.3829, 0.3829], ["S", "16e", 0.8608, 0.8608, 0.8608]], "relaxed_in": "r²SCAN", "starting_structure": "a calculated one, made by putting other elements into a structure from the Materials Project or the Crystallography Open Database and relaxing it with the learned potential PET-OMat", "slab": {"atoms": 140, "thickness_A": 22.6, "surface_cell": {"a": 10.11, "b": 12.35, "gamma": 65.8}}}, "ground_state": {"method": "r²SCAN", "program": "dft", "energy_above_hull_meV_per_atom": 0, "magnetic_order": "antiferromagnetic"}, "notes_on_the_results": {"notes": ["As cut, the slab has an electric field inside, from a polar cut or from charge that passes between its sides, and it wasn't relaxed. Another termination of this face needn't have one. Such a field tilts a slab's levels, and makes its energy depend on its thickness. So its figures are unreliable, and none is given as a value.", "The remaining notes are on the crystal's structure and ground state.", "In its magnetic order, a distortion strains the crystal by up to 0.2%, which is averaged out in the structure that is given.", "Without a U, the gap in r²SCAN of a compound with moments on an open d shell can be several times too narrow."], "on_the_method": {"known_error": "None applies, since it gives no value."}}, "run_times": {"this_property": ["The learned potential PET-OMat, first guess at the structure, which DFT may not use (28 atoms): 7 s on 4 vCPUs (AMD EPYC).", "The learned potential PET-OMat, screening and relaxations of candidate slabs, 8 runs: from 17 s (at most 96 atoms) to 3.6 min (at most 200 atoms, 1 face) on 16 vCPUs, summing to 18 min.", "r²SCAN single point, 13 runs (spin-polarised): from 32 s (56 atoms, 6 k-points, cell with vacuum) to 6.7 min (84 atoms, 40 k-points, cell with vacuum) on 16 vCPUs (AMD EPYC), summing to 46 min.", "r²SCAN single point, 5 runs (28 atoms, spin-polarised): from 36 s (3×3×3 k-mesh) to 76 s (36 k-points) on 4 vCPUs (AMD EPYC), summing to 5.0 min.", "r²SCAN single point, 4 runs (spin-polarised, cell with vacuum): from 11 min (140 atoms, 30 k-points) to 15 min (140 atoms, 32 k-points) on 32 vCPUs (Intel Xeon), summing to 52 min.", "r²SCAN single point (28 atoms, 448 k-points, spin-polarised): 8.9 min on 4 vCPUs (Intel Xeon Platinum 8259CL).", "r²SCAN single point, 2 runs (28 atoms, spin-polarised): 29 s (60 k-points) and 2.4 min (480 k-points) on 16 vCPUs (AMD EPYC).", "r²SCAN single point (28 atoms, 512 k-points, spin-polarised): 8 s on one H100 GPU.", "r²SCAN relaxation in a fixed cell, 2 runs (spin-polarised, cell with vacuum, 5 steps): 76 s (56 atoms, 6 k-points) and 3.3 min (84 atoms, 12 k-points) on 16 vCPUs (AMD EPYC).", "r²SCAN single point with band energies (84 atoms, 12 k-points, bands at 14 k-points, spin-polarised, cell with vacuum): 2.9 min on 16 vCPUs (AMD EPYC).", "r²SCAN single point with band energies (28 atoms, 18 k-points, bands at 1 k-point, spin-polarised): 32 s on 4 vCPUs (AMD EPYC).", "HSE06 single point with band energies (28 atoms, 18 k-points, bands at 1 k-point, spin-polarised): 69 s on 16 vCPUs (AMD EPYC).", "HSE06 single point (56 atoms, 6 k-points, spin-polarised, cell with vacuum): 7.0 min on 16 vCPUs (AMD EPYC).", "Together these used 51 vCPU-hours and 8 s of an H100.", "These runs were for 7 cuts of its faces together."]}}